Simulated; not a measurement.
{"formula": "SrFe12O19", "space_group": "P6_3/mmc", "property": "the optical frequencies, with the atoms that move in each", "method": {"name": "lattice dynamics at Γ, starting from the crystal as relaxed in r²SCAN+D3", "program": "our DFT code", "run_in": "r²SCAN+D3", "as_run": ["Our DFT code calculated the vibrations at Γ from displacements in r²SCAN+D3, for the relaxed crystal, in its magnetic order."], "in_general": "The harmonic frequencies at the zone centre of the primitive cell are calculated in the ground state's own method and magnetic order, for a metal or an insulator. They leave out the longitudinal shift, anharmonicity and the rest of the zone, so they can't show that a crystal is stable. Against 15 or more crystals' measurements, r²SCAN's and HSE06's highest frequency was typically 2 or 3% off, more if soft. Our DFT code gives the force constants, or VASP the forces on displaced atoms, from which our own scripts take them. The scripts impose the crystal's symmetry and the acoustic sum rule, and find the modes."}, "notes": ["Our DFT code calculated the vibrations at Γ from displacements in r²SCAN+D3, for the relaxed crystal, in its magnetic order."], "caution": "Some of these results are doubtful; see the notes after them.", "values": {"lowest_optical_vibration_at_Γ_in_cm⁻¹": 47, "highest_vibration_at_Γ_without_the_longitudinal_shift_in_cm⁻¹": 707}, "structure": {"cell": {"a": 5.847, "c": 22.905}, "sites": [["Sr", "2c", "1/3", "2/3", 0.25], ["Fe", "2a", 0, 0, 0], ["Fe", "2b", 0, 0, 0.25], ["Fe", "4f", "1/3", "2/3", 0.5268], ["Fe", "4f", "1/3", "2/3", 0.6909], ["Fe", "12k", 0.1689, 0.3378, 0.1092], ["O", "4e", 0, 0, 0.1526], ["O", "4f", "1/3", "2/3", 0.0554], ["O", "6h", 0.8181, 0.6362, 0.25], ["O", "12k", 0.1576, 0.3152, 0.5525], ["O", "12k", 0.4967, 0.9934, 0.1518]], "relaxed_in": "r²SCAN+D3", "starting_structure": "a measured one from the Crystallography Open Database"}, "notes_on_the_results": {"notes": ["Optical vibrations at Γ in cm⁻¹, each with the element that has the largest share of its kinetic energy: 47 (×2, 70% Fe), 52 (×2, 45% Fe), 69 (77% Fe), 72 (×2, 86% Sr), 73 (70% Fe), 79 (×2, 57% Sr), 84 (×2, 74% Fe), 85 (66% O), 85 (66% O), 97 (70% Fe), 103 (53% Sr), 115 (67% Sr), 116 (×2, 77% Fe), 120 (92% Fe), 120 (92% Fe), 128 (×2, 87% Fe), 138 (58% Fe), 138 (58% Fe), 140 (72% Fe), 151 (×2, 60% Fe), 158 (×2, 80% Fe), 160 (×2, 69% Fe), 164 (×2, 80% Fe), 165 (×2, 86% Fe), 169 (×2, 88% Fe), 179 (×2, 92% Fe), 180 (×2, 93% Fe), 188 (76% Fe), 195 (84% Fe), 205 (×2, 70% Fe), 208 (86% Fe), 208 (89% Fe), 209 (×2, 75% Fe), 209 (×2, 59% O), 209 (×2, 60% O), 211 (84% Fe), 219 (79% Fe), 229 (×2, 78% Fe), 231 (×2, 57% O), 232 (×2, 74% O), 258 (×2, 71% Fe), 258 (76% Fe), 263 (×2, 59% Fe), 269 (100% O), 269 (100% O), 270 (×2, 84% O), 274 (×2, 71% O), 276 (×2, 90% O), 277 (×2, 90% O), 288 (54% O), 294 (×2, 78% Fe), 299 (80% Fe), 308 (100% O), 308 (100% O), 314 (×2, 62% O), 315 (74% Fe), 320 (×2, 68% O), 320 (×2, 75% Fe), 323 (60% O), 330 (88% Fe), 333 (64% Fe), 339 (69% Fe), 344 (×2, 71% Fe), 348 (×2, 85% Fe), 350 (53% O), 352 (53% O), 357 (×2, 96% O), 358 (×2, 94% O), 358 (×2, 87% Fe), 372 (×2, 90% O), 378 (×2, 93% O), 383 (×2, 91% O), 391 (×2, 92% O), 397 (53% O), 401 (54% O), 404 (61% O), 410 (×2, 89% O), 411 (×2, 88% O), 411 (×2, 88% O), 411 (×2, 88% O), 422 (50% O), 431 (92% O), 431 (92% O), 433 (92% O), 433 (92% O), 443 (×2, 87% O), 444 (×2, 88% O), 446 (67% O), 446 (×2, 93% O), 447 (×2, 93% O), 458 (81% O), 466 (68% O), 472 (71% O), 486 (82% O), 495 (82% O), 500 (82% O), 501 (93% O), 506 (91% O), 531 (×2, 92% O), 532 (×2, 91% O), 533 (×2, 93% O), 534 (×2, 91% O), 553 (×2, 85% O), 555 (×2, 86% O), 555 (×2, 86% O), 558 (×2, 87% O), 589 (×2, 88% O), 591 (87% O), 591 (×2, 87% O), 603 (×2, 95% O), 605 (×2, 95% O), 606 (×2, 87% O), 607 (×2, 89% O), 607 (87% O), 608 (87% O), 632 (84% O), 659 (97% O), 661 (95% O), 664 (93% O), 664 (93% O), 671 (93% O), 671 (93% O), 671 (99% O), 672 (99% O), 707 (99% O), 707 (99% O). In a polar crystal these are the transverse frequencies.", "Each element's frequency in cm⁻¹, if one of its atoms moved in every primitive cell, all in step, with the other atoms held, as a root mean square over sites and directions: Sr 101, Fe 277 and O 449. The root mean square of all the frequencies at Γ, with the three acoustic ones as zero, is 386 cm⁻¹."], "on_the_method": {"caveats": ["D3's coefficients change steeply with this crystal's size, which may have given it a false cell, energy, modulus or magnetic order."]}}, "run_times": {"this_calculation": ["Our DFT code, r²SCAN+D3 finite-difference Γ-point phonons with their ground state (64 atoms, 54 k-points, spin-polarised): 2.0 h on 16 vCPUs (AMD EPYC)."]}}